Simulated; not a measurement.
{"formula": "NiF2", "space_group": "P4_2/mnm", "property": "the elastic constants, and the bulk, shear and Young's moduli", "method": {"name": "small strains, starting from the crystal as relaxed in BEEF-vdW", "program": "VASP 6.6.1", "run_in": "BEEF-vdW", "as_run": ["VASP strained the relaxed crystal, in BEEF-vdW."], "in_general": "The cell is strained slightly along each independent direction, its atoms are relaxed, and the elastic constants are read from the stresses, in the ground state's own method and magnetic order. The moduli are Hill's means for a dense polycrystal at 0 K. They say how a perfect crystal gives at first, and nothing of when it yields or breaks. Our DFT code, VASP or ABINIT gives the forces and stresses, and our own scripts fit the constants to them. Outside our DFT code they also relax the atoms, and they correct VASP's stress for its cutoff."}, "notes": ["VASP strained the relaxed crystal, in BEEF-vdW."], "structure": {"cell": {"a": 4.766, "c": 3.132}, "sites": [["Ni", "2a", 0, 0, 0], ["F", "4f", 0.3036, 0.3036, 0]], "relaxed_in": "BEEF-vdW", "starting_structure": "a measured one from the Crystallography Open Database"}, "values": {"bulk_modulus_in_GPa": 99, "shear_modulus_in_GPa": 40, "Young's_modulus_in_GPa": 105}, "notes_on_the_results": {"notes": ["Elastic constants in GPa (atoms relaxed under strains of about 1%, x along a and y in the plane of a and b): C₁₁ = 121, C₁₂ = 88.3, C₁₃ = 72.5, C₃₃ = 187, C₄₄ = 39.4, C₆₆ = 81.2.", "A polycrystal, by Hill's mean: bulk modulus 98.6 GPa, shear modulus 39.8 GPa, Young's modulus 105 GPa, Poisson's ratio 0.32."]}, "run_times": {"this_calculation": ["The learned potential PET-OMat, finite-difference Hessian to precondition DFT's relaxation, 5 runs (6 atoms): 8 to 11 s each on 4 vCPUs (AMD EPYC), summing to 47 s.", "VASP, BEEF-vdW relaxation in a fixed cell for the elastic constants, 5 runs (6 atoms, 250 k-points, spin-polarised): from 62 s (2 steps) to 9.8 min (5 steps) on 16 vCPUs, summing to 22 min.", "Together these used 6.0 vCPU-hours."]}}